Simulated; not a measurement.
{"material": "amorphous Pr₂Zr₂O₇ on 4H-SiC", "family": "amorphous insulators on GaN and silicon carbide", "design": {"channel": "4H-SiC", "host": "Zr", "guest": "Pr", "share": 0.5, "nitrogen": 0}, "what": "one periodic stack of amorphous Pr₂Zr₂O₇ and 4H-SiC(0001), with two interfaces", "formula": "Pr16Zr16C120H24O68Si120", "method": "Quenched from the melt with the learned potential PET-MAD, and partly relaxed in r²SCAN (our DFT code) with the channel's inner planes held. The barriers use this stack's line-up, HSE06 edges for the channel, and dielectric-dependent PBE0 edges for the vibrating glass. The channel is two mirrored halves, whose backs are capped with hydrogen and face each other across a gap.", "check_against_measurements": {"summary": "Barriers for holes were compared with 18 photoemission values from three groups, mostly of simple oxides on GaN. A change of insulator within one group's values was 0.63 eV off, against 1.03 eV for predicting no change, but among the metal oxides alone it was hardly better than predicting no change. Barriers for electrons failed the same check (1.6 eV off, no better than no change), and oxynitrides, the interface's own dipole and the other properties are unchecked.", "properties": {"barrier for holes": {"bar": "missed, with an error in a change of 0.63 eV, where 0.5 was allowed and predicting no change gives 1.03", "least_change_taken_as_resolved": "0.65 eV"}}, "failed": {"barrier for electrons": "an error in a change of 1.63 eV, against a bar of 0.50 and 1.60 for predicting no change"}}, "known_limit": "Against 12 measured cases on GaN and SiC, ten of this method's conduction edges were within about 0.8 eV, as often high as low. MgO's was about 3 eV too low, and that of an oxide of Al and Ti 1.5 eV too high. So a change in the barrier for electrons between insulators was no better than predicting none. Where our DFT code holds a lanthanide's 4f shell in the core, it uses pslibrary's PAW files with an added f projector. That projector was set by agreement with VASP, so a repeat in VASP isn't wholly independent.", "caveats": ["The learned potential treated Pr as La. DFT has Pr with its 4f shell in the core, so the edges leave out any 4f levels.", "By our own rule, a cell is partly crystallised if its cations' strongest Bragg peak is over half a perfect crystal's. Glassy ones have 0.15 to 0.4 of it, and some lie between.", "The hybrid's gaps of these glasses can miss those of real films by about 2 eV either way. Silica's is 9.9 eV against a measured 8.9 (Afanas'ev and Stesmans, 2000), and MgO's barriers on GaN are 2.3 eV for holes and 0.1 for electrons, against a measured 1.2 and 2.8 (Supardan and colleagues, 2019)."], "quench_ps": 13.8, "partly_crystallised": false, "strongest_bragg_peak_of_the_cations": 0.296, "barriers_ev": {"electrons": 0.524, "holes": 1.893}, "r2scan_gap_at_one_k_point_ev": 0.92, "largest_force_left_ev_angstrom": 0.436, "structure_from_learned_potential": {"lattice_angstrom": [[9.228, 5.328, 0.0], [-9.228, 5.328, 0.0], [0.0, 0.0, 44.53]], "sites_fractional": [["Si", 0.0018, 0.4992, 0.6139], ["Si", 0.1665, 0.8306, 0.612], ["Si", 0.0008, 0.9979, 0.6169], ["Si", 0.1668, 0.3318, 0.6145], ["Si", 0.3328, 0.6653, 0.6163], ["Si", 0.3327, 0.1635, 0.6145], ["Si", 0.498, 0.4981, 0.6166], ["Si", 0.666, 0.8352, 0.6171], ["Si", 0.5023, 0.0, 0.6145], ["Si", 0.6652, 0.3319, 0.616], ["Si", 0.8338, 0.6625, 0.6171], ["Si", 0.8339, 0.1654, 0.6168], ["C", 0.1688, 0.6654, 0.6002], ["C", 0.335, 0.999, 0.6003], ["C", 0.1661, 0.164, 0.6012], ["C", 0.3341, 0.5, 0.6014], ["C", 0.4993, 0.8318, 0.6015], ["C", 0.4991, 0.3328, 0.6014], ["C", 0.6665, 0.6662, 0.6031], ["C", 0.834, 0.9991, 0.6022], ["C", 0.6684, 0.1669, 0.6015], ["C", 0.8325, 0.4978, 0.6012], ["C", 0.9983, 0.8309, 0.6016], ["C", 0.9992, 0.3302, 0.601], ["Si", 0.1673, 0.6667, 0.5583], ["Si", 0.3334, 0.9996, 0.5583], ["Si", 0.1662, 0.1661, 0.559], ["Si", 0.3338, 0.5003, 0.5591], ["Si", 0.5, 0.8328, 0.5592], ["Si", 0.4999, 0.3337, 0.5591], ["Si", 0.6665, 0.6667, 0.5599], ["Si", 0.8334, 0.9998, 0.5596], ["Si", 0.6674, 0.167, 0.5591], ["Si", 0.8327, 0.4996, 0.5591], ["Si", 0.9993, 0.8327, 0.559], ["Si", 0.9993, 0.3322, 0.5589], ["C", 0.1667, 0.5, 0.5449], ["C", 0.3333, 0.8333, 0.5449], ["C", 0.1667, 1.0, 0.5449], ["C", 0.3333, 0.3333, 0.5449], ["C", 0.5, 0.6667, 0.5449], ["C", 0.5, 0.1667, 0.5449], ["C", 0.6667, 0.5, 0.5449], ["C", 0.8333, 0.8333, 0.5449], ["C", 0.6667, 1.0, 0.5449], ["C", 0.8333, 0.3333, 0.5449], ["C", 0.0, 0.6667, 0.5449], ["C", 0.0, 0.1667, 0.5449], ["Si", 0.1667, 0.5, 0.5023], ["Si", 0.3333, 0.8333, 0.5023], ["Si", 0.1667, 1.0, 0.5023], ["Si", 0.3333, 0.3333, 0.5023], ["Si", 0.5, 0.6667, 0.5023], ["Si", 0.5, 0.1667, 0.5023], ["Si", 0.6667, 0.5, 0.5023], ["Si", 0.8333, 0.8333, 0.5023], ["Si", 0.6667, 1.0, 0.5023], ["Si", 0.8333, 0.3333, 0.5023], ["Si", 0.0, 0.6667, 0.5023], ["Si", 0.0, 0.1667, 0.5023], ["C", 0.1667, 0.6667, 0.4882], ["C", 0.3333, 0.0, 0.4882], ["C", 0.1667, 0.1667, 0.4882], ["C", 0.3333, 0.5, 0.4882], ["C", 0.5, 0.8333, 0.4882], ["C", 0.5, 0.3333, 0.4882], ["C", 0.6667, 0.6667, 0.4882], ["C", 0.8333, 0.0, 0.4882], ["C", 0.6667, 0.1667, 0.4882], ["C", 0.8333, 0.5, 0.4882], ["C", 0.0, 0.8333, 0.4882], ["C", 0.0, 0.3333, 0.4882], ["Si", 0.1667, 0.6667, 0.4458], ["Si", 0.3333, 0.0, 0.4458], ["Si", 0.1667, 0.1667, 0.4458], ["Si", 0.3333, 0.5, 0.4458], ["Si", 0.5, 0.8333, 0.4458], ["Si", 0.5, 0.3333, 0.4458], ["Si", 0.6667, 0.6667, 0.4458], ["Si", 0.8333, 0.0, 0.4458], ["Si", 0.6667, 0.1667, 0.4458], ["Si", 0.8333, 0.5, 0.4458], ["Si", 0.0, 0.8333, 0.4458], ["Si", 0.0, 0.3333, 0.4458], ["C", 1.0, 0.5, 0.4318], ["C", 0.1667, 0.8333, 0.4318], ["C", 0.0, 0.0, 0.4318], ["C", 0.1667, 0.3333, 0.4318], ["C", 0.3333, 0.6667, 0.4318], ["C", 0.3333, 0.1667, 0.4318], ["C", 0.5, 0.5, 0.4318], ["C", 0.6667, 0.8333, 0.4318], ["C", 0.5, 1.0, 0.4318], ["C", 0.6667, 0.3333, 0.4318], ["C", 0.8333, 0.6667, 0.4318], ["C", 0.8333, 0.1667, 0.4318], ["Si", 1.0, 0.5, 0.3892], ["Si", 0.1667, 0.8333, 0.3892], ["Si", 0.0, 0.0, 0.3892], ["Si", 0.1667, 0.3333, 0.3892], ["Si", 0.3333, 0.6667, 0.3892], ["Si", 0.3333, 0.1667, 0.3892], ["Si", 0.5, 0.5, 0.3892], ["Si", 0.6667, 0.8333, 0.3892], ["Si", 0.5, 1.0, 0.3892], ["Si", 0.6667, 0.3333, 0.3892], ["Si", 0.8333, 0.6667, 0.3892], ["Si", 0.8333, 0.1667, 0.3892], ["C", 0.1667, 0.6667, 0.3751], ["C", 0.3333, 0.0, 0.3751], ["C", 0.1667, 0.1667, 0.3751], ["C", 0.3333, 0.5, 0.3751], ["C", 0.5, 0.8333, 0.3751], ["C", 0.5, 0.3333, 0.3751], ["C", 0.6667, 0.6667, 0.3751], ["C", 0.8333, 0.0, 0.3751], ["C", 0.6667, 0.1667, 0.3751], ["C", 0.8333, 0.5, 0.3751], ["C", 0.0, 0.8333, 0.3751], ["C", 0.0, 0.3333, 0.3751], ["H", 0.1667, 0.6667, 0.351], ["H", 0.3333, 0.0, 0.351], ["H", 0.1667, 0.1667, 0.351], ["H", 0.3333, 0.5, 0.351], ["H", 0.5, 0.8333, 0.351], ["H", 0.5, 0.3333, 0.351], ["H", 0.6667, 0.6667, 0.351], ["H", 0.8333, 0.0, 0.351], ["H", 0.6667, 0.1667, 0.351], ["H", 0.8333, 0.5, 0.351], ["H", 0.0, 0.8333, 0.351], ["H", 0.0, 0.3333, 0.351], ["Si", 0.0026, 0.505, 0.9996], ["Si", 0.1687, 0.8387, 0.0012], ["Si", 0.9985, 0.0019, 0.0004], ["Si", 0.1698, 0.3399, 0.9975], ["Si", 0.3353, 0.6765, 0.9992], ["Si", 0.3354, 0.1707, 0.9984], ["Si", 0.501, 0.5037, 0.9984], ["Si", 0.6629, 0.8344, 0.001], ["Si", 0.506, 0.0075, 0.0016], ["Si", 0.673, 0.3359, 0.9988], ["Si", 0.8335, 0.669, 0.9999], ["Si", 0.8371, 0.1702, 0.9995], ["C", 0.1675, 0.6707, 0.014], ["C", 0.3354, 0.0046, 0.0142], ["C", 0.1673, 0.1707, 0.0129], ["C", 0.3354, 0.5064, 0.0125], ["C", 0.5001, 0.8375, 0.0149], ["C", 0.5037, 0.337, 0.0125], ["C", 0.6672, 0.6685, 0.0138], ["C", 0.8323, 0.0015, 0.0141], ["C", 0.6723, 0.1719, 0.0145], ["C", 0.8361, 0.5041, 0.0137], ["C", 0.0002, 0.8356, 0.014], ["C", 0.0034, 0.3382, 0.0132], ["Si", 0.1668, 0.6669, 0.0566], ["Si", 0.3336, 0.0011, 0.0566], ["Si", 0.1669, 0.1678, 0.0558], ["Si", 0.3335, 0.5009, 0.0557], ["Si", 0.4998, 0.8336, 0.0569], ["Si", 0.5006, 0.334, 0.0557], ["Si", 0.6665, 0.6664, 0.0564], ["Si", 0.8331, 0.0005, 0.0565], ["Si", 0.6679, 0.1679, 0.0566], ["Si", 0.8336, 0.5005, 0.0563], ["Si", 0.9999, 0.8336, 0.0567], ["Si", 0.0009, 0.3343, 0.056], ["C", 0.1667, 0.5, 0.0706], ["C", 0.3333, 0.8333, 0.0706], ["C", 0.1667, 1.0, 0.0706], ["C", 0.3333, 0.3333, 0.0706], ["C", 0.5, 0.6667, 0.0706], ["C", 0.5, 0.1667, 0.0706], ["C", 0.6667, 0.5, 0.0706], ["C", 0.8333, 0.8333, 0.0706], ["C", 0.6667, 1.0, 0.0706], ["C", 0.8333, 0.3333, 0.0706], ["C", 0.0, 0.6667, 0.0706], ["C", 0.0, 0.1667, 0.0706], ["Si", 0.1667, 0.5, 0.1131], ["Si", 0.3333, 0.8333, 0.1131], ["Si", 0.1667, 1.0, 0.1131], ["Si", 0.3333, 0.3333, 0.1131], ["Si", 0.5, 0.6667, 0.1131], ["Si", 0.5, 0.1667, 0.1131], ["Si", 0.6667, 0.5, 0.1131], ["Si", 0.8333, 0.8333, 0.1131], ["Si", 0.6667, 1.0, 0.1131], ["Si", 0.8333, 0.3333, 0.1131], ["Si", 0.0, 0.6667, 0.1131], ["Si", 0.0, 0.1667, 0.1131], ["C", 0.1667, 0.6667, 0.1273], ["C", 0.3333, 0.0, 0.1273], ["C", 0.1667, 0.1667, 0.1273], ["C", 0.3333, 0.5, 0.1273], ["C", 0.5, 0.8333, 0.1273], ["C", 0.5, 0.3333, 0.1273], ["C", 0.6667, 0.6667, 0.1273], ["C", 0.8333, 0.0, 0.1273], ["C", 0.6667, 0.1667, 0.1273], ["C", 0.8333, 0.5, 0.1273], ["C", 0.0, 0.8333, 0.1273], ["C", 0.0, 0.3333, 0.1273], ["Si", 0.1667, 0.6667, 0.1696], ["Si", 0.3333, 0.0, 0.1696], ["Si", 0.1667, 0.1667, 0.1696], ["Si", 0.3333, 0.5, 0.1696], ["Si", 0.5, 0.8333, 0.1696], ["Si", 0.5, 0.3333, 0.1696], ["Si", 0.6667, 0.6667, 0.1696], ["Si", 0.8333, 0.0, 0.1696], ["Si", 0.6667, 0.1667, 0.1696], ["Si", 0.8333, 0.5, 0.1696], ["Si", 0.0, 0.8333, 0.1696], ["Si", 0.0, 0.3333, 0.1696], ["C", 1.0, 0.5, 0.1836], ["C", 0.1667, 0.8333, 0.1836], ["C", 0.0, 0.0, 0.1836], ["C", 0.1667, 0.3333, 0.1836], ["C", 0.3333, 0.6667, 0.1836], ["C", 0.3333, 0.1667, 0.1836], ["C", 0.5, 0.5, 0.1836], ["C", 0.6667, 0.8333, 0.1836], ["C", 0.5, 1.0, 0.1836], ["C", 0.6667, 0.3333, 0.1836], ["C", 0.8333, 0.6667, 0.1836], ["C", 0.8333, 0.1667, 0.1836], ["Si", 1.0, 0.5, 0.2262], ["Si", 0.1667, 0.8333, 0.2262], ["Si", 0.0, 0.0, 0.2262], ["Si", 0.1667, 0.3333, 0.2262], ["Si", 0.3333, 0.6667, 0.2262], ["Si", 0.3333, 0.1667, 0.2262], ["Si", 0.5, 0.5, 0.2262], ["Si", 0.6667, 0.8333, 0.2262], ["Si", 0.5, 1.0, 0.2262], ["Si", 0.6667, 0.3333, 0.2262], ["Si", 0.8333, 0.6667, 0.2262], ["Si", 0.8333, 0.1667, 0.2262], ["C", 0.1667, 0.6667, 0.2403], ["C", 0.3333, 0.0, 0.2403], ["C", 0.1667, 0.1667, 0.2403], ["C", 0.3333, 0.5, 0.2403], ["C", 0.5, 0.8333, 0.2403], ["C", 0.5, 0.3333, 0.2403], ["C", 0.6667, 0.6667, 0.2403], ["C", 0.8333, 0.0, 0.2403], ["C", 0.6667, 0.1667, 0.2403], ["C", 0.8333, 0.5, 0.2403], ["C", 0.0, 0.8333, 0.2403], ["C", 0.0, 0.3333, 0.2403], ["H", 0.1667, 0.6667, 0.2644], ["H", 0.3333, 0.0, 0.2644], ["H", 0.1667, 0.1667, 0.2644], ["H", 0.3333, 0.5, 0.2644], ["H", 0.5, 0.8333, 0.2644], ["H", 0.5, 0.3333, 0.2644], ["H", 0.6667, 0.6667, 0.2644], ["H", 0.8333, 0.0, 0.2644], ["H", 0.6667, 0.1667, 0.2644], ["H", 0.8333, 0.5, 0.2644], ["H", 0.0, 0.8333, 0.2644], ["H", 0.0, 0.3333, 0.2644], ["O", 0.7558, 0.5909, 0.8333], ["O", 0.9654, 0.8245, 0.9115], ["Pr", 0.4849, 0.7332, 0.8219], ["Pr", 0.2806, 0.9139, 0.6794], ["O", 0.1917, 0.7388, 0.9088], ["Pr", 0.8425, 0.4086, 0.8553], ["O", 0.1737, 0.3461, 0.9607], ["O", 0.4675, 0.0359, 0.8633], ["O", 0.8656, 0.1301, 0.7704], ["O", 0.1707, 0.8855, 0.7678], ["O", 0.0388, 0.0378, 0.7356], ["O", 0.4096, 0.134, 0.7094], ["O", 0.8232, 0.9906, 0.9053], ["O", 0.8288, 0.1607, 0.6538], ["Zr", 0.479, 0.3076, 0.6817], ["O", 0.8494, 0.1775, 0.9628], ["O", 0.6609, 0.8457, 0.6537], ["O", 0.3373, 0.1491, 0.6508], ["O", 0.1002, 0.4151, 0.705], ["O", 0.324, 0.0448, 0.9091], ["Zr", 0.8339, 0.0658, 0.8148], ["Pr", 0.6138, 0.4286, 0.9256], ["O", 0.0397, 0.3433, 0.9006], ["Pr", 0.021, 0.153, 0.6903], ["Pr", 0.161, 0.1634, 0.9291], ["O", 0.255, 0.3558, 0.7612], ["O", 0.0341, 0.4355, 0.8265], ["O", 0.4572, 0.5962, 0.7131], ["Pr", 0.8382, 0.7797, 0.8652], ["O", 0.8845, 0.9108, 0.7998], ["Zr", 0.8055, 0.8442, 0.9362], ["O", 0.3325, 0.1689, 0.9621], ["O", 0.4886, 0.4898, 0.6541], ["O", 0.5118, 0.0155, 0.9651], ["O", 0.6551, 0.3309, 0.6525], ["Zr", 0.5369, 0.0978, 0.8185], ["Zr", 0.8272, 0.9254, 0.7538], ["O", 0.325, 0.6567, 0.653], ["O", 0.0843, 0.7299, 0.7068], ["O", 0.0515, 0.1882, 0.8193], ["Zr", 0.2849, 0.4911, 0.6836], ["O", 0.3162, 0.6244, 0.775], ["Pr", 0.1816, 0.3716, 0.8557], ["Pr", 0.1354, 0.0041, 0.8179], ["O", 0.8347, 0.7432, 0.7376], ["O", 0.6523, 0.4451, 0.7075], ["Pr", 0.8857, 0.4475, 0.6892], ["O", 0.543, 0.4321, 0.7728], ["Pr", 0.6719, 0.3143, 0.7522], ["O", 0.6142, 0.9797, 0.7981], ["O", 0.6613, 0.6751, 0.9077], ["O", 0.3521, 0.8661, 0.8195], ["Zr", 0.0103, 0.6847, 0.9325], ["Zr", 0.2802, 0.8214, 0.8648], ["Pr", 0.0729, 0.3966, 0.776], ["O", 0.6517, 0.8244, 0.9641], ["Zr", 0.6494, 0.0193, 0.6859], ["O", 0.2979, 0.3062, 0.6998], ["Pr", 0.412, 0.8723, 0.7596], ["O", 0.098, 0.8228, 0.8513], ["O", 0.837, 0.6748, 0.9621], ["O", 0.5033, 0.5108, 0.9614], ["O", 0.7683, 0.9485, 0.7098], ["O", 0.3726, 0.3507, 0.9018], ["O", 0.0075, 0.9972, 0.6532], ["O", 0.169, 0.3327, 0.6509], ["O", 0.6947, 0.3395, 0.9623], ["O", 0.6836, 0.3158, 0.8078], ["Pr", 0.2795, 0.1614, 0.7485], ["O", 0.3387, 0.7022, 0.9624], ["O", 0.8719, 0.5078, 0.9084], ["O", 0.7045, 0.8956, 0.8496], ["O", 0.472, 0.1063, 0.7729], ["O", 0.7442, 0.1554, 0.8448], ["O", 0.0165, 0.5082, 0.6495], ["O", 0.5882, 0.3564, 0.8663], ["O", 0.4596, 0.8982, 0.708], ["O", 0.931, 0.508, 0.7528], ["O", 0.1692, 0.8371, 0.9636], ["Zr", 0.6715, 0.0237, 0.8852], ["Zr", 0.5653, 0.4227, 0.8203], ["O", 0.727, 0.2155, 0.9034], ["O", 0.4188, 0.4881, 0.8255], ["O", 0.8355, 0.6571, 0.6534], ["Zr", 0.0052, 0.7223, 0.7462], ["Pr", 0.4084, 0.6072, 0.9249], ["Pr", 0.7034, 0.6982, 0.6892], ["O", 0.6064, 0.7643, 0.7651], ["O", 0.1773, 0.1324, 0.8663], ["O", 0.5024, 0.0001, 0.6512], ["O", 0.4848, 0.8708, 0.9062], ["Zr", 0.3581, 0.9141, 0.936], ["O", 0.0027, 0.5133, 0.9619], ["O", 0.3906, 0.1869, 0.8253], ["O", 0.9828, 0.9892, 0.9634], ["Zr", 0.4473, 0.5501, 0.7569], ["Zr", 0.3843, 0.187, 0.8743], ["Zr", 0.8977, 0.3291, 0.9316], ["O", 0.318, 0.654, 0.862], ["O", 0.7324, 0.2034, 0.7093]]}, "structure_after_r2scan": {"lattice_angstrom": [[9.228, 5.328, 0.0], [-9.228, 5.328, 0.0], [0.0, 0.0, 44.53]], "sites_fractional": [["Si", 0.9984, 0.4959, 0.6149], ["Si", 0.1627, 0.8284, 0.606], ["Si", 0.9993, 0.9984, 0.6172], ["Si", 0.1642, 0.3306, 0.615], ["Si", 0.3332, 0.6644, 0.6167], ["Si", 0.33, 0.1627, 0.6149], ["Si", 0.496, 0.497, 0.6168], ["Si", 0.6649, 0.8343, 0.6172], ["Si", 0.5025, 0.9977, 0.6149], ["Si", 0.6633, 0.33, 0.6166], ["Si", 0.8293, 0.6583, 0.6179], ["Si", 0.8325, 0.164, 0.6172], ["C", 0.1668, 0.6636, 0.6008], ["C", 0.3327, 0.9966, 0.601], ["C", 0.1647, 0.1635, 0.6014], ["C", 0.3318, 0.4986, 0.6017], ["C", 0.4981, 0.8303, 0.6015], ["C", 0.4973, 0.331, 0.6018], ["C", 0.665, 0.6649, 0.6034], ["C", 0.833, 0.9982, 0.6023], ["C", 0.6666, 0.1654, 0.6019], ["C", 0.8309, 0.4961, 0.6017], ["C", 0.9952, 0.829, 0.6021], ["C", 0.9975, 0.3293, 0.6013], ["Si", 0.1671, 0.6656, 0.5578], ["Si", 0.3339, 0.9999, 0.5577], ["Si", 0.166, 0.1667, 0.5592], ["Si", 0.3338, 0.5001, 0.5593], ["Si", 0.5002, 0.8324, 0.5593], ["Si", 0.4996, 0.3338, 0.5594], ["Si", 0.666, 0.6659, 0.5601], ["Si", 0.8334, 0.0003, 0.5598], ["Si", 0.6677, 0.1667, 0.5594], ["Si", 0.8318, 0.4986, 0.5594], ["Si", 0.9978, 0.8324, 0.5584], ["Si", 0.9985, 0.3315, 0.5592], ["C", 0.1667, 0.5, 0.5449], ["C", 0.3333, 0.8333, 0.5449], ["C", 0.1667, 1.0, 0.5449], ["C", 0.3333, 0.3333, 0.5449], ["C", 0.5, 0.6667, 0.5449], ["C", 0.5, 0.1667, 0.5449], ["C", 0.6667, 0.5, 0.5449], ["C", 0.8333, 0.8333, 0.5449], ["C", 0.6667, 1.0, 0.5449], ["C", 0.8333, 0.3333, 0.5449], ["C", 0.0, 0.6667, 0.5449], ["C", 0.0, 0.1667, 0.5449], ["Si", 0.1667, 0.5, 0.5023], ["Si", 0.3333, 0.8333, 0.5023], ["Si", 0.1667, 1.0, 0.5023], ["Si", 0.3333, 0.3333, 0.5023], ["Si", 0.5, 0.6667, 0.5023], ["Si", 0.5, 0.1667, 0.5023], ["Si", 0.6667, 0.5, 0.5023], ["Si", 0.8333, 0.8333, 0.5023], ["Si", 0.6667, 1.0, 0.5023], ["Si", 0.8333, 0.3333, 0.5023], ["Si", 0.0, 0.6667, 0.5023], ["Si", 0.0, 0.1667, 0.5023], ["C", 0.1667, 0.6667, 0.4882], ["C", 0.3333, 0.0, 0.4882], ["C", 0.1667, 0.1667, 0.4882], ["C", 0.3333, 0.5, 0.4882], ["C", 0.5, 0.8333, 0.4882], ["C", 0.5, 0.3333, 0.4882], ["C", 0.6667, 0.6667, 0.4882], ["C", 0.8333, 0.0, 0.4882], ["C", 0.6667, 0.1667, 0.4882], ["C", 0.8333, 0.5, 0.4882], ["C", 0.0, 0.8333, 0.4882], ["C", 0.0, 0.3333, 0.4882], ["Si", 0.1667, 0.6667, 0.4458], ["Si", 0.3333, 0.0, 0.4458], ["Si", 0.1667, 0.1667, 0.4458], ["Si", 0.3333, 0.5, 0.4458], ["Si", 0.5, 0.8333, 0.4458], ["Si", 0.5, 0.3333, 0.4458], ["Si", 0.6667, 0.6667, 0.4458], ["Si", 0.8333, 0.0, 0.4458], ["Si", 0.6667, 0.1667, 0.4458], ["Si", 0.8333, 0.5, 0.4458], ["Si", 0.0, 0.8333, 0.4458], ["Si", 0.0, 0.3333, 0.4458], ["C", 1.0, 0.5, 0.4318], ["C", 0.1667, 0.8333, 0.4318], ["C", 0.0, 0.0, 0.4318], ["C", 0.1667, 0.3333, 0.4318], ["C", 0.3333, 0.6667, 0.4318], ["C", 0.3333, 0.1667, 0.4318], ["C", 0.5, 0.5, 0.4318], ["C", 0.6667, 0.8333, 0.4318], ["C", 0.5, 1.0, 0.4318], ["C", 0.6667, 0.3333, 0.4318], ["C", 0.8333, 0.6667, 0.4318], ["C", 0.8333, 0.1667, 0.4318], ["Si", 1.0, 0.5, 0.3892], ["Si", 0.1667, 0.8333, 0.3892], ["Si", 0.0, 0.0, 0.3892], ["Si", 0.1667, 0.3333, 0.3892], ["Si", 0.3333, 0.6667, 0.3892], ["Si", 0.3333, 0.1667, 0.3892], ["Si", 0.5, 0.5, 0.3892], ["Si", 0.6667, 0.8333, 0.3892], ["Si", 0.5, 1.0, 0.3892], ["Si", 0.6667, 0.3333, 0.3892], ["Si", 0.8333, 0.6667, 0.3892], ["Si", 0.8333, 0.1667, 0.3892], ["C", 0.1667, 0.6667, 0.3751], ["C", 0.3333, 0.0, 0.3751], ["C", 0.1667, 0.1667, 0.3751], ["C", 0.3333, 0.5, 0.3751], ["C", 0.5, 0.8333, 0.3751], ["C", 0.5, 0.3333, 0.3751], ["C", 0.6667, 0.6667, 0.3751], ["C", 0.8333, 0.0, 0.3751], ["C", 0.6667, 0.1667, 0.3751], ["C", 0.8333, 0.5, 0.3751], ["C", 0.0, 0.8333, 0.3751], ["C", 0.0, 0.3333, 0.3751], ["H", 0.1667, 0.6667, 0.351], ["H", 0.3333, 0.0, 0.351], ["H", 0.1667, 0.1667, 0.351], ["H", 0.3333, 0.5, 0.351], ["H", 0.5, 0.8333, 0.351], ["H", 0.5, 0.3333, 0.351], ["H", 0.6667, 0.6667, 0.351], ["H", 0.8333, 0.0, 0.351], ["H", 0.6667, 0.1667, 0.351], ["H", 0.8333, 0.5, 0.351], ["H", 0.0, 0.8333, 0.351], ["H", 0.0, 0.3333, 0.351], ["Si", 0.0025, 0.5034, 0.9998], ["Si", 0.1692, 0.8368, 0.0009], ["Si", 0.9971, 0.0001, 0.0006], ["Si", 0.1679, 0.3348, 0.9984], ["Si", 0.3359, 0.674, 0.9998], ["Si", 0.3352, 0.1689, 0.9989], ["Si", 0.5004, 0.5023, 0.9983], ["Si", 0.6646, 0.8352, 0.0014], ["Si", 0.505, 0.0057, 0.0018], ["Si", 0.6714, 0.3349, 0.9983], ["Si", 0.8337, 0.6677, 0.9999], ["Si", 0.8359, 0.1695, 0.9998], ["C", 0.1677, 0.6691, 0.014], ["C", 0.3351, 0.0028, 0.0144], ["C", 0.1664, 0.1679, 0.0133], ["C", 0.3342, 0.5035, 0.0127], ["C", 0.5004, 0.8362, 0.0151], ["C", 0.5032, 0.3363, 0.0126], ["C", 0.6672, 0.6676, 0.0137], ["C", 0.8327, 0.0021, 0.0145], ["C", 0.6711, 0.171, 0.0144], ["C", 0.8357, 0.5026, 0.0136], ["C", 0.0006, 0.8345, 0.0139], ["C", 0.0029, 0.3368, 0.0134], ["Si", 0.1667, 0.6667, 0.0565], ["Si", 0.3334, 0.0005, 0.0565], ["Si", 0.1665, 0.167, 0.056], ["Si", 0.3333, 0.5004, 0.0558], ["Si", 0.4998, 0.8334, 0.0569], ["Si", 0.5007, 0.3339, 0.0556], ["Si", 0.6666, 0.6661, 0.0562], ["Si", 0.8332, 0.0007, 0.0566], ["Si", 0.6676, 0.1677, 0.0565], ["Si", 0.8335, 0.5003, 0.0561], ["Si", 0.0, 0.8333, 0.0565], ["Si", 0.0006, 0.334, 0.0561], ["C", 0.1667, 0.5, 0.0706], ["C", 0.3333, 0.8333, 0.0706], ["C", 0.1667, 1.0, 0.0706], ["C", 0.3333, 0.3333, 0.0706], ["C", 0.5, 0.6667, 0.0706], ["C", 0.5, 0.1667, 0.0706], ["C", 0.6667, 0.5, 0.0706], ["C", 0.8333, 0.8333, 0.0706], ["C", 0.6667, 1.0, 0.0706], ["C", 0.8333, 0.3333, 0.0706], ["C", 0.0, 0.6667, 0.0706], ["C", 0.0, 0.1667, 0.0706], ["Si", 0.1667, 0.5, 0.1131], ["Si", 0.3333, 0.8333, 0.1131], ["Si", 0.1667, 1.0, 0.1131], ["Si", 0.3333, 0.3333, 0.1131], ["Si", 0.5, 0.6667, 0.1131], ["Si", 0.5, 0.1667, 0.1131], ["Si", 0.6667, 0.5, 0.1131], ["Si", 0.8333, 0.8333, 0.1131], ["Si", 0.6667, 1.0, 0.1131], ["Si", 0.8333, 0.3333, 0.1131], ["Si", 0.0, 0.6667, 0.1131], ["Si", 0.0, 0.1667, 0.1131], ["C", 0.1667, 0.6667, 0.1273], ["C", 0.3333, 0.0, 0.1273], ["C", 0.1667, 0.1667, 0.1273], ["C", 0.3333, 0.5, 0.1273], ["C", 0.5, 0.8333, 0.1273], ["C", 0.5, 0.3333, 0.1273], ["C", 0.6667, 0.6667, 0.1273], ["C", 0.8333, 0.0, 0.1273], ["C", 0.6667, 0.1667, 0.1273], ["C", 0.8333, 0.5, 0.1273], ["C", 0.0, 0.8333, 0.1273], ["C", 0.0, 0.3333, 0.1273], ["Si", 0.1667, 0.6667, 0.1696], ["Si", 0.3333, 0.0, 0.1696], ["Si", 0.1667, 0.1667, 0.1696], ["Si", 0.3333, 0.5, 0.1696], ["Si", 0.5, 0.8333, 0.1696], ["Si", 0.5, 0.3333, 0.1696], ["Si", 0.6667, 0.6667, 0.1696], ["Si", 0.8333, 0.0, 0.1696], ["Si", 0.6667, 0.1667, 0.1696], ["Si", 0.8333, 0.5, 0.1696], ["Si", 0.0, 0.8333, 0.1696], ["Si", 0.0, 0.3333, 0.1696], ["C", 1.0, 0.5, 0.1836], ["C", 0.1667, 0.8333, 0.1836], ["C", 0.0, 0.0, 0.1836], ["C", 0.1667, 0.3333, 0.1836], ["C", 0.3333, 0.6667, 0.1836], ["C", 0.3333, 0.1667, 0.1836], ["C", 0.5, 0.5, 0.1836], ["C", 0.6667, 0.8333, 0.1836], ["C", 0.5, 1.0, 0.1836], ["C", 0.6667, 0.3333, 0.1836], ["C", 0.8333, 0.6667, 0.1836], ["C", 0.8333, 0.1667, 0.1836], ["Si", 1.0, 0.5, 0.2262], ["Si", 0.1667, 0.8333, 0.2262], ["Si", 0.0, 0.0, 0.2262], ["Si", 0.1667, 0.3333, 0.2262], ["Si", 0.3333, 0.6667, 0.2262], ["Si", 0.3333, 0.1667, 0.2262], ["Si", 0.5, 0.5, 0.2262], ["Si", 0.6667, 0.8333, 0.2262], ["Si", 0.5, 1.0, 0.2262], ["Si", 0.6667, 0.3333, 0.2262], ["Si", 0.8333, 0.6667, 0.2262], ["Si", 0.8333, 0.1667, 0.2262], ["C", 0.1667, 0.6667, 0.2403], ["C", 0.3333, 0.0, 0.2403], ["C", 0.1667, 0.1667, 0.2403], ["C", 0.3333, 0.5, 0.2403], ["C", 0.5, 0.8333, 0.2403], ["C", 0.5, 0.3333, 0.2403], ["C", 0.6667, 0.6667, 0.2403], ["C", 0.8333, 0.0, 0.2403], ["C", 0.6667, 0.1667, 0.2403], ["C", 0.8333, 0.5, 0.2403], ["C", 0.0, 0.8333, 0.2403], ["C", 0.0, 0.3333, 0.2403], ["H", 0.1667, 0.6667, 0.2644], ["H", 0.3333, 0.0, 0.2644], ["H", 0.1667, 0.1667, 0.2644], ["H", 0.3333, 0.5, 0.2644], ["H", 0.5, 0.8333, 0.2644], ["H", 0.5, 0.3333, 0.2644], ["H", 0.6667, 0.6667, 0.2644], ["H", 0.8333, 0.0, 0.2644], ["H", 0.6667, 0.1667, 0.2644], ["H", 0.8333, 0.5, 0.2644], ["H", 0.0, 0.8333, 0.2644], ["H", 0.0, 0.3333, 0.2644], ["O", 0.76, 0.5867, 0.8378], ["O", 0.9864, 0.8426, 0.9132], ["Pr", 0.4872, 0.7343, 0.8212], ["Pr", 0.2877, 0.9204, 0.6805], ["O", 0.1903, 0.7183, 0.9091], ["Pr", 0.8365, 0.4014, 0.8561], ["O", 0.1686, 0.3346, 0.9612], ["O", 0.4723, 0.0309, 0.8628], ["O", 0.9003, 0.1467, 0.7685], ["O", 0.1739, 0.8814, 0.7665], ["O", 0.0361, 0.0142, 0.7319], ["O", 0.407, 0.1342, 0.7089], ["O", 0.8219, 0.9808, 0.9039], ["O", 0.8279, 0.1594, 0.6543], ["Zr", 0.474, 0.3083, 0.6815], ["O", 0.8491, 0.1799, 0.963], ["O", 0.6583, 0.845, 0.6536], ["O", 0.3331, 0.1438, 0.6511], ["O", 0.096, 0.4149, 0.7079], ["O", 0.3272, 0.024, 0.9101], ["Zr", 0.8615, 0.1097, 0.8136], ["Pr", 0.619, 0.4403, 0.9252], ["O", 0.0778, 0.3615, 0.9031], ["Pr", 0.015, 0.1473, 0.6901], ["Pr", 0.1612, 0.1186, 0.9281], ["O", 0.2566, 0.3542, 0.7623], ["O", 0.9948, 0.3441, 0.82], ["O", 0.4504, 0.5935, 0.7127], ["Pr", 0.853, 0.8008, 0.8659], ["O", 0.9005, 0.9057, 0.794], ["Zr", 0.8001, 0.8371, 0.9362], ["O", 0.332, 0.1653, 0.9629], ["O", 0.4851, 0.4892, 0.6544], ["O", 0.5096, 0.0088, 0.9653], ["O", 0.6537, 0.3298, 0.6533], ["Zr", 0.5385, 0.0979, 0.8179], ["Zr", 0.8224, 0.9199, 0.7551], ["O", 0.3226, 0.6574, 0.6534], ["O", 0.0764, 0.7334, 0.7035], ["O", 0.0421, 0.1262, 0.829], ["Zr", 0.2758, 0.489, 0.6839], ["O", 0.3147, 0.6238, 0.7749], ["Pr", 0.1861, 0.3477, 0.8539], ["Pr", 0.1453, 0.9808, 0.8165], ["O", 0.817, 0.7375, 0.7354], ["O", 0.6407, 0.4462, 0.7081], ["Pr", 0.8757, 0.4582, 0.6891], ["O", 0.5502, 0.4466, 0.7753], ["Pr", 0.6651, 0.3245, 0.7533], ["O", 0.6283, 0.9968, 0.7943], ["O", 0.6926, 0.6739, 0.9058], ["O", 0.3591, 0.873, 0.8182], ["Zr", 0.0116, 0.6845, 0.9321], ["Zr", 0.2829, 0.8119, 0.8663], ["Pr", 0.0735, 0.4088, 0.7673], ["O", 0.6594, 0.832, 0.9648], ["Zr", 0.6519, 0.0305, 0.6867], ["O", 0.2899, 0.3022, 0.7001], ["Pr", 0.4149, 0.8776, 0.7606], ["O", 0.102, 0.815, 0.8524], ["O", 0.8369, 0.6718, 0.9619], ["O", 0.4969, 0.5073, 0.9613], ["O", 0.7659, 0.9554, 0.7095], ["O", 0.3754, 0.3407, 0.9044], ["O", 0.0056, 0.994, 0.6533], ["O", 0.1643, 0.33, 0.6516], ["O", 0.6912, 0.3395, 0.962], ["O", 0.6844, 0.3206, 0.808], ["Pr", 0.2699, 0.1551, 0.7471], ["O", 0.3388, 0.6936, 0.9627], ["O", 0.8779, 0.5029, 0.9084], ["O", 0.7036, 0.8959, 0.8477], ["O", 0.4626, 0.1131, 0.773], ["O", 0.7365, 0.1533, 0.8439], ["O", 0.0177, 0.5065, 0.6503], ["O", 0.5951, 0.3488, 0.8686], ["O", 0.4594, 0.9047, 0.7088], ["O", 0.9261, 0.5208, 0.7496], ["O", 0.1715, 0.8323, 0.9633], ["Zr", 0.6714, 0.0155, 0.8829], ["Zr", 0.5705, 0.426, 0.8231], ["O", 0.7536, 0.2166, 0.9007], ["O", 0.4224, 0.4886, 0.8289], ["O", 0.8284, 0.6506, 0.6543], ["Zr", 0.0008, 0.7372, 0.7427], ["Pr", 0.3195, 0.5187, 0.9286], ["Pr", 0.6911, 0.6996, 0.6886], ["O", 0.6014, 0.7619, 0.7669], ["O", 0.1879, 0.1261, 0.8721], ["O", 0.5, 0.9987, 0.6515], ["O", 0.481, 0.8605, 0.9024], ["Zr", 0.3658, 0.8882, 0.9364], ["O", 0.0056, 0.5106, 0.9619], ["O", 0.3911, 0.1871, 0.8276], ["O", 0.9785, 0.9858, 0.9638], ["Zr", 0.4466, 0.5492, 0.7569], ["Zr", 0.3919, 0.1751, 0.8763], ["Zr", 0.9092, 0.3284, 0.9313], ["O", 0.2923, 0.6367, 0.8568], ["O", 0.7316, 0.2144, 0.7102]]}, "definitions": "The barrier for holes is the channel's valence edge less the insulator's, and that for electrons is the insulator's conduction edge less the channel's. By our own rule, the glass's valence edge passes over one filled level for every 20 anions, which in oxides usually puts it 0.2 to 0.7 eV under the highest, and with nitrogen can put it further. Its conduction edge passes over up to as many empty levels that are spread over fewer than ten atoms.", "run_times": ["r²SCAN and HSE06 on the channel's crystal in our DFT code (8 atoms): 8 s on 16 vCPUs (Intel Xeon).", "melt, quench and vibrations of the glass with PET-MAD, 6 runs (99 atoms): 1,091 to 2,233 s each on 4 vCPUs (AMD EPYC, Intel Xeon).", "r²SCAN relaxation of the glass in our DFT code, 6 runs (99 atoms): 152 to 2,165 s each on 16 vCPUs (AMD EPYC, Intel Xeon).", "levels of the glass in our DFT code, once with HSE06 and twice with dielectric-dependent PBE0, 6 runs (99 atoms): 219 to 411 s each on 16 vCPUs (AMD EPYC, Intel Xeon).", "melt and quench of the insulator on the channel with PET-MAD, 10 runs (268 atoms): 625 to 1,461 s each on 16 vCPUs (AMD EPYC, Intel Xeon).", "r²SCAN relaxation of the stack in our DFT code, 10 runs (364 atoms): 320 to 1,356 s each on 16 vCPUs (AMD EPYC, Intel Xeon)."]}